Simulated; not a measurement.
{"formula": "CrMn2Fe4", "space_group": "P1", "property": "electric field gradients and quadrupole couplings", "method": {"name": "r²SCAN", "program": "dft", "known_error": "In our tests on 74 crystals, none a known magnet or with a U, 83 quadrupole couplings lay typically 10% from the measured ones, but small ones can be far off, and in four salts with nearly degenerate d orbitals Fe's Mössbauer splittings were mostly 1.6 to 3 times too large."}, "notes": ["The gradients are for atoms at rest. Vzz is the tensor's principal value of largest size. A coupling is the size of eQVzz/h, for the isotope's tabulated quadrupole moment Q (Stone, IAEA, INDC(NDS)-0833, 2021). A site's number counts its element's sites in the structure's order.", "The gradients are those of the magnetic state, whose order, uneven filling of the orbitals or slight distortion can give a site a gradient or an asymmetry that the structure's symmetry forbids. Where it makes a site's atoms differ, the largest is given. An NQR line leaves out the hyperfine field of that order, which would split it.", "The remaining notes are on the crystal's structure and ground state.", "r²SCAN puts the magnetic metals Cr, Fe and Co too low in energy beside many of their compounds, so one that has been made can seem unstable, most of all where that element is among its competing phases.", "r²SCAN can give a metal moments that are too large, or that the real one lacks, and can choose the wrong order."], "caution": "Some of these results are doubtful; see the notes after them.", "values": {"sites": {"Cr1": {"Vzz_1e21_V_per_m2": -1.06, "asymmetry": 0.89, "isotope": "53Cr", "quadrupole_coupling_size_MHz": 3.85, "highest_NQR_line_MHz": 2.16}, "Cr2": {"Vzz_1e21_V_per_m2": 0.68, "asymmetry": 0.85, "isotope": "53Cr", "quadrupole_coupling_size_MHz": 2.48, "highest_NQR_line_MHz": 1.38}, "Mn1": {"Vzz_1e21_V_per_m2": -1.78, "asymmetry": 0.81, "Vzz_axis": "at 88° to its shortest bond (to Cr)", "isotope": "55Mn", "quadrupole_coupling_size_MHz": 14.2, "highest_NQR_line_MHz": 3.88}, "Mn2": {"Vzz_1e21_V_per_m2": -1.46, "asymmetry": 0.56, "Vzz_axis": "at 89° to its shortest bond (to Cr)", "isotope": "55Mn", "quadrupole_coupling_size_MHz": 11.6, "highest_NQR_line_MHz": 3.3}, "Mn3": {"Vzz_1e21_V_per_m2": -1.24, "asymmetry": 0.8, "Vzz_axis": "at 67° to its shortest bond (to Cr)", "isotope": "55Mn", "quadrupole_coupling_size_MHz": 9.86, "highest_NQR_line_MHz": 2.7}, "Mn4": {"Vzz_1e21_V_per_m2": -1.38, "asymmetry": 0.52, "Vzz_axis": "at 77° to its shortest bond (to Cr)", "isotope": "55Mn", "quadrupole_coupling_size_MHz": 11.0, "highest_NQR_line_MHz": 3.15}, "Fe1": {"Vzz_1e21_V_per_m2": 1.69, "asymmetry": 0.92}, "Fe2": {"Vzz_1e21_V_per_m2": -1.28, "asymmetry": 0.6}, "Fe3": {"Vzz_1e21_V_per_m2": -2.88, "asymmetry": 0.51}, "Fe4": {"Vzz_1e21_V_per_m2": 3.07, "asymmetry": 0.8}, "Fe5": {"Vzz_1e21_V_per_m2": 2.98, "asymmetry": 0.31}, "Fe6": {"Vzz_1e21_V_per_m2": 2.64, "asymmetry": 0.7}, "Fe7": {"Vzz_1e21_V_per_m2": 2.94, "asymmetry": 0.89}, "Fe8": {"Vzz_1e21_V_per_m2": 2.06, "asymmetry": 0.69}}}, "structure": {"cell": {"a": 4.898, "b": 5.816, "c": 7.104, "alpha": 65.94, "beta": 75.44, "gamma": 72.09}, "sites": [["Cr", "1a", 0, 0, 0], ["Cr", "1a", 0.2855, 0.6443, 0.5715], ["Mn", "1a", 0.1396, 0.5696, 0.2906], ["Mn", "1a", 0.6922, 0.364, 0.4232], ["Mn", "1a", 0.8534, -0.0767, 0.7142], ["Mn", "1a", 0.8628, 0.431, 0.7115], ["Fe", "1a", 0.1454, 0.0818, 0.2845], ["Fe", "1a", 0.2983, 0.127, 0.5745], ["Fe", "1a", 0.4206, 0.2157, 0.8579], ["Fe", "1a", 0.4211, 0.7088, 0.8648], ["Fe", "1a", 0.574, 0.7926, 0.134], ["Fe", "1a", 0.5699, 0.2903, 0.131], ["Fe", "1a", 0.7023, 0.8748, 0.4177], ["Fe", "1a", 0.9936, 0.4928, 1.0103]], "relaxed_in": "r²SCAN", "starting_structure": "a calculated one from the Alexandria database"}, "ground_state": {"method": "r²SCAN", "program": "dft", "energy_above_hull_meV_per_atom": 85, "magnetic_order": "ferrimagnetic"}, "notes_on_the_results": {"notes": ["By Löwdin's projections, Mn1's d orbitals hold 5.78 electrons, and dxy + dx²−y² − (dxz + dyz)/2 − dz² is −0.04, with z along the axis of Vzz; Mn2's d orbitals hold 5.78 electrons, and dxy + dx²−y² − (dxz + dyz)/2 − dz² is −0.04, with z along the axis of Vzz; Mn4's d orbitals hold 5.76 electrons, and dxy + dx²−y² − (dxz + dyz)/2 − dz² is −0.02, with z along the axis of Vzz. These counts move charge from anions to cations, so they compare only between sites with like neighbours, and to about 0.03 electron. A positive imbalance makes Vzz more positive, but uneven p orbitals, which aren't counted, often outweigh it.", "At Cr1, Cr2, Fe1, Fe2, Fe3, Fe4, Fe5, Fe6, Fe7 and Fe8, a coarser mesh of k-points may change the gradient by up to a quarter, or by 0.04 × 10²¹ V/m² where it is small.", "Where the asymmetry is near 1, Vzz's sign and axis say little.", "The remaining notes are on the crystal's structure and ground state.", "The crystal's relaxation moved far from the starting structure."]}, "run_times": {"this_property": ["r²SCAN single point with electric field gradients, 2 runs (14 atoms, spin-polarised): 5.5 min (540 k-points) and 18 min (1,170 k-points) on 16 vCPUs (Intel Xeon).", "r²SCAN single point (14 atoms, 540 k-points, spin-polarised): 7.9 min on 16 vCPUs (Intel Xeon).", "Together these used 8.4 vCPU-hours."]}}